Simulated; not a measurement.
{"formula": "BiSbMgO6", "space_group": "P4_2/mnm", "property": "random alloy", "of": {"alloy": "(Bi1-xSbx)2MgO6", "x": 0.5}, "method": {"name": "r²SCAN on a special quasirandom cell of 126 atoms, at 0 K and without the entropy of mixing; the gap is HSE06's without spin–orbit coupling, self-consistent on one k-point, plus what a dense mesh adds in the end members, and with degenerate band edges averaged", "program": "The DFT code, and icet 4.0 for the arrangement", "known_error": "In our tests on 56 compounds of Tl, Pb or Bi, HSE06 without spin–orbit coupling missed the measured gap by 0.5 eV on average, and was usually too wide; in 15 alloys, mostly of tetrahedral semiconductors, its bowing was 0.2 eV off on average."}, "notes": ["The distances are means over each shared site's 6 nearest atoms."], "caution": "Some of these results are doubtful; see the notes after them.", "structure": {"cell": {"a": 4.755, "c": 9.512}, "sites": [[{"Bi": 0.5, "Sb": 0.5}, "4e", 0, 0, 0.3326], ["Mg", "2a", 0, 0, 0], ["O", "4f", 0.3069, 0.3069, 0], ["O", "8j", 0.3045, 0.3045, 0.3312]], "relaxed_in": "r²SCAN", "starting_structure": "one between the relaxed Bi2MgO6 and MgSb2O6, both begun in the structure of Bi2MgO6, which is a calculated one from the Materials Project"}, "values": {"band_gap_eV": 1.73, "band_gap_with_spin_orbit_eV": null, "gap_type": "direct", "valence_top_at": "Γ", "conduction_bottom_at": "Γ", "bowing_at_this_x_eV": 1.56, "end_members_gaps_in_this_structure_eV": {"Bi2MgO6": 1.04, "MgSb2O6": 3.2}, "mixing_energy_meV_per_atom": 6.5, "interaction_parameter_eV_per_shared_site": 0.116, "formation_energy_eV_per_atom": -1.664, "density_g_per_cm3": 6.96, "volume_Å3_per_atom": 11.95, "volume_above_vegards_law_percent": 0.0, "mean_nearest_neighbour_distances_Å": {"Bi–O": 2.1, "Sb–O": 2.0}}, "ground_state": {"method": "r²SCAN", "program": "dft", "energy_above_hull_meV_per_atom": 16}, "notes_on_the_results": {"notes": ["The gap with spin–orbit coupling has no value, since the coupling may have inverted r²SCAN's bands, whose gap is 0.73 eV without it. Taken as it stands, the coupling's change of 0.03 eV would give 1.76 eV.", "Among measured and predicted phases the hull is of Mg4Sb2O9 (P-3c1), BiSbO4 (C2/c), BiO2 (C2/c) and solid O2 (C2/m), and lies 10 meV per atom below the end members in this structure, from which the mixing energy is taken.", "The structure is the supercell's average, in Bi2MgO6's symmetry, and the atoms lie up to 0.14 Å from its sites. A learned potential took the relaxation's first steps, and DFT finished it.", "The formation energy is relative to rhombohedral Sb, rhombohedral Bi, hcp Mg and O₂ molecules."]}, "run_times": {"this_property": ["r²SCAN single point, 5 runs (18 atoms): from 6 s (75 k-points, light settings) to 14 s (75 k-points, spin-polarised) on 4 vCPUs (AMD EPYC), summing to 50 s.", "r²SCAN relaxation (18 atoms, 192 k-points, 5 steps): 8 s on 16 vCPUs (AMD EPYC).", "r²SCAN single point with band energies (18 atoms, 100 k-points, bands at 78 k-points): 8 s on 16 vCPUs (AMD EPYC).", "r²SCAN single point with band energies (18 atoms, 100 k-points, bands at 3 k-points): 10 s on 4 vCPUs (AMD EPYC).", "r²SCAN+SOC single point with band energies, 2 runs (18 atoms, 75 k-points): 11 s (with a search for the band edges over many further k-points) and 26 s (bands at 10 k-points) on 16 vCPUs.", "The learned potential PET-MAD, first guess at the structure, which DFT may not use (18 atoms): 14 s on 4 vCPUs (Intel Xeon).", "r²SCAN single point, 4 runs (18 atoms): from 13 s (75 k-points, spin-polarised) to 20 s (56 k-points) on 4 vCPUs (Intel Xeon), summing to 66 s.", "r²SCAN relaxation (18 atoms, 75 k-points, 6 steps): 14 s on 4 vCPUs (Intel Xeon).", "r²SCAN relaxation (126 atoms, 2×2×2 k-mesh, 5 steps): 2.3 min on 16 vCPUs (Intel Xeon).", "r²SCAN single point with band energies, 2 runs: 13 s (18 atoms, 75 k-points, bands at 58 k-points) and 25 s (126 atoms, 1 k-point, bands at 1 k-point) on 16 vCPUs (Intel Xeon).", "r²SCAN single point with band energies, 3 runs (18 atoms): from 7 s to 9 s (both of those: 7 k-points, bands at 1 k-point) on 4 vCPUs (Intel Xeon), summing to 25 s.", "The learned potential PET-MAD, relaxations of the shaken end members, with the choice of their supercell (126 atoms): 59 s on 4 vCPUs (AMD EPYC).", "HSE06 single point with band energies, 4 runs (18 atoms, bands at 1 k-point): from 12 s (7 k-points) to 26 s (64 k-points) on 16 vCPUs (Intel Xeon), summing to 75 s.", "icet and the learned potential PET-MAD, search for a special quasirandom structure, and its relaxation to start DFT from (126 atoms): 72 s on 4 vCPUs (AMD EPYC).", "r²SCAN+SOC single point with band energies, 2 runs (18 atoms, 7 k-points, bands at 1 k-point): 22 to 25 s each on 4 vCPUs (Intel Xeon).", "r²SCAN+SOC single point with band energies (126 atoms, 1 k-point, bands at 1 k-point): 2.1 min on 16 vCPUs (Intel Xeon).", "HSE06 single point with unfolded bands (126 atoms, 1 k-point, bands at 1 k-point): 18 min on 16 vCPUs (Intel Xeon).", "Together these used 7.2 vCPU-hours.", "Of these, the runs added for a random alloy's supercell (methods run: r²SCAN, a learned potential, HSE06, r²SCAN+SOC) used 7.0 vCPU-hours.", "A calculation may also rest on runs that weren't added for it.", "Its runs, timed or not, include those on its pure end members."]}}